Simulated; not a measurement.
{"formula": "TlCr4VS8", "space_group": "Cm", "property": "relaxed structure and formation energy", "method": {"name": "r²SCAN", "program": "our DFT code", "known_error": "On compounds other than oxides and halides in our tests, it missed measured formation enthalpies by 0.06 eV per atom and volumes by 1.6% on average. Its competing phases and elements may have used any of our builds. Put on one zero, their energies agreed within 0.13 meV per atom in nine of ten, but about one magnetic run in fifty ended in another state."}, "notes": ["A learned potential took the relaxation's first steps, and DFT finished it. No distortion of lower symmetry was looked for, except any that an order of spins or orbitals brings, so the crystal may be unstable against one.", "The values with spin–orbit coupling rest on a further run, with no atom moved and the spins started along c. All the others leave it out. In our tests on six compounds, our DFT code and VASP differed by 0.01 eV per atom on average in the coupling's effect on the formation energy.", "The hull is built from a list of measured and predicted phases of these elements, in the same method. Most of those were relaxed by a learned potential and then loosely by DFT, which in a few left the potential's cell as it was.", "In our tests the cohesive energies of 22 transition metals missed by 0.4 eV per atom on average, and a compound carries its elements' errors in proportion.", "Without spin–orbit coupling, which lowers free atoms of Tl, Pb, Bi and Po, the cohesive energy is too high.", "A label such as Cr1 counts that element's sites, in the structure's order.", "Our list of phases has no other structure of this formula, so none was compared.", "Its gap is called direct or indirect in the zone of the magnetic cell, which is twice as large as the crystal's primitive cell and folds its bands.", "r²SCAN can choose the wrong magnetic order, or give one to a crystal that really has none."], "caution": "Some of these results are doubtful; see the notes after them.", "values": {"formation_energy_eV_per_atom": -1.043, "energy_above_hull_meV_per_atom": 3, "cohesive_energy_eV_per_atom": 4.21, "band_gap_eV": 0.67, "gap_is_direct": true, "least_direct_gap_eV": 0.67, "density_g_per_cm3": 4.6, "volume_Å3_per_atom": 18.58, "magnetic_order": "antiferromagnetic", "kind_of_order_is_decided_in_this_method": true, "net_moment_μB_per_formula_unit": 0.0, "formation_energy_with_spin_orbit_eV_per_atom": -1.031, "band_gap_with_spin_orbit_eV": 0.65, "dimensions_of_bonding": 3, "is_polar": true, "nearest_neighbours_Å": {"Cr–S": 2.35, "V–S": 2.36, "Tl–S": 3.27}, "neighbours": {"Tl": "10 S at 3.27 to 3.69 Å and 2 Tl at 3.47 Å", "Cr1 and Cr2": "6 S at 2.35 to 2.50 Å and 1 Cr at 2.95 Å [CrS₆ octahedron, angles 85 to 98°]", "Cr3": "6 S (4 at 2.38, 1 at 2.40 and 1 at 2.42 Å) [CrS₆ octahedron, angles 86 to 94°]", "Cr4": "6 S at 2.36 to 2.49 Å and 1 V at 3.03 Å [CrS₆ octahedron, angles 87 to 95°]", "V": "6 S at 2.36 to 2.57 Å and 1 Cr at 3.03 Å [VS₆ octahedron, angles 82 to 97°]", "S1": "4 Cr (1 at 2.37, 2 at 2.38 and 1 at 2.45 Å) and 1 Tl at 3.62 Å", "S2": "3 Cr (1 at 2.43 and 2 at 2.49 Å) and 2 V at 2.57 Å", "S3 and S6": "3 Cr at 2.35 to 2.37 Å and 2 Tl at 3.43 to 3.69 Å", "S4": "2 V at 2.36 Å, 1 Cr at 2.40 Å and 2 Tl at 3.34 Å", "S5": "3 Cr (2 at 2.35 and 1 at 2.42 Å) and 2 Tl at 3.27 Å", "S7": "1 V at 2.47 Å and 4 Cr at 2.50 Å", "S8": "3 Cr (2 at 2.38 and 1 at 2.42 Å), 1 V at 2.40 Å and 1 Tl at 3.56 Å"}, "shortest_distances_of_other_pairs_Å": {"V–V": 3.47}, "lowest_mixture_of_other_formulas": [{"formula": "TlCr5S8", "space_group": "C2/m", "share_of_atoms": 0.5, "formation_energy_eV_per_atom": -1.015, "structure_is_from": "the Materials Project"}, {"formula": "TlCr3S5", "space_group": "C2/m", "share_of_atoms": 0.321, "formation_energy_eV_per_atom": -0.988, "structure_is_from": "the Materials Project"}, {"formula": "V5S8", "space_group": "C2/m", "share_of_atoms": 0.116, "formation_energy_eV_per_atom": -1.2, "structure_is_from": "the Materials Project"}, {"formula": "V3S4", "space_group": "C2/m", "share_of_atoms": 0.062, "formation_energy_eV_per_atom": -1.304, "structure_is_from": "the Materials Project"}], "energy_above_that_mixture_meV_per_atom": 3}, "structure": {"cell": {"a": 17.938, "b": 3.469, "c": 8.654, "beta": 105.01}, "sites": [["Tl", "2a", 0, 0, 0], ["Cr", "2a", 0.1514, 0, 0.4698], ["Cr", "2a", 0.1953, 0, 0.8223], ["Cr", "2a", 0.4889, 0, 0.4894], ["Cr", "2a", 0.7866, 0, 0.1574], ["V", "2a", 0.8394, 0, 0.5196], ["S", "2a", 0.0662, 0, 0.6383], ["S", "2a", 0.2548, 0, 0.3361], ["S", "2a", 0.3189, 0, 0.0013], ["S", "2a", 0.4101, 0, 0.6756], ["S", "2a", 0.5775, 0, 0.3213], ["S", "2a", 0.6619, 0, 0.9772], ["S", "2a", 0.7309, 0, 0.6461], ["S", "2a", 0.9166, 0, 0.3308]], "relaxed_in": "r²SCAN", "before_relaxation": {"source": "a calculated one from the Materials Project", "space_group": "Cm", "cell": {"a": 17.954, "b": 3.476, "c": 8.629, "beta": 104.31}, "sites": [["Tl", "2a", 0, 0, 0], ["Cr", "2a", 0.1579, 0, 0.4728], ["Cr", "2a", 0.2029, 0, 0.8327], ["Cr", "2a", 0.4979, 0, 0.4976], ["Cr", "2a", 0.7932, 0, 0.1639], ["V", "2a", 0.8434, 0, 0.5233], ["S", "2a", 0.074, 0, 0.6496], ["S", "2a", 0.2616, 0, 0.3406], ["S", "2a", 0.3274, 0, 0.0096], ["S", "2a", 0.4143, 0, 0.676], ["S", "2a", 0.5849, 0, 0.3301], ["S", "2a", 0.67, 0, 0.9864], ["S", "2a", 0.7369, 0, 0.6506], ["S", "2a", 0.9255, 0, 0.3368]]}}, "notes_on_the_results": {"notes": ["Through its 10 S, Tl shares faces with 2 Tl and 2 Cr, edges with 5 Cr and 1 V, and corners with 11 Cr and 3 V. Through its 6 S, each Cr shares faces with 0 to 1 Tl, 0 to 1 Cr and 0 to 1 V, edges with 0 to 4 Tl, 4 Cr and 0 to 2 V, and corners with 0 to 4 Tl, 4 Cr (Cr–S–Cr 129 to 132°) and 0 to 2 V. Through its 6 S, V shares a face with 1 Cr, edges with 1 Tl, 4 Cr and 2 V, and corners with 3 Tl and 4 Cr.", "The formation energy is relative to hcp Tl, antiferromagnetic bcc Cr, bcc V and orthorhombic S₈.", "Without a U, the gap in r²SCAN of a compound with moments on an open d shell can be several times too narrow."]}, "run_times": {"relaxation_and_ground_state": ["Our DFT code, r²SCAN single point, 57 runs (spin-polarised): from 6 s (14 atoms, 80 k-points, light settings) to 38 s (28 atoms, 40 k-points, light settings) on 16 vCPUs, summing to 18 min.", "Our DFT code, r²SCAN single point, 2 runs (14 atoms): 15 s (80 k-points, light settings) and 96 s (192 k-points, spin-polarised) on 4 vCPUs (Intel Xeon).", "Our DFT code, r²SCAN relaxation, 9 runs (spin-polarised): from 27 s (14 atoms, 192 k-points, 2 steps) to 2.0 min (28 atoms, 42 k-points, 7 steps) on 16 vCPUs, summing to 8.0 min.", "Our DFT code, r²SCAN single point with band energies, 4 runs (28 atoms, spin-polarised): from 41 s (40 k-points, bands at 14 k-points) to 3.3 min (96 k-points, bands at 100 k-points) on 16 vCPUs, summing to 5.5 min.", "Our DFT code, r²SCAN+SOC single point with band energies (28 atoms, 40 k-points, bands at 14 k-points): 2.6 min on 16 vCPUs (Intel Xeon).", "Together these used 9.3 vCPU-hours."]}}